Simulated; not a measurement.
{"formula": "BiIn3Te6", "space_group": "P2_1/m", "property": "point defect", "of": {"defect": "Bi on In's site", "site": ["In", "2e", 0.8454, 0.25, 0.3108]}, "method": {"name": "HSE06 supercell at one k-point, with the atoms held where r²SCAN+rVV10 left them after a search in PBEsol, and corrected for its size", "program": "VASP 6.6.1, with our DFT code for the band gap and the permittivities, and pydefect 0.10.1 for the correction", "known_error": "This sort of defect wasn't checked systematically, but donors' levels deeper than 0.1 eV were 0.3 eV from measured ones on average, and anion vacancies' 0.5 eV; those tests had no host whose gap r²SCAN closes."}, "notes": ["Only the nearest neighbours are listed, so longer bonds may be left out.", "The remaining notes are on the crystal's structure and ground state.", "Without spin–orbit coupling, the gap in r²SCAN+rVV10 of a compound of Pb, Bi or Po can be far wider than the real one, as it is in PbTe and Bi₂Te₃."], "caution": "Some of these results are doubtful; see the notes after them.", "structure": {"cell": {"a": 12.458, "b": 4.265, "c": 13.889, "beta": 116.92}, "sites": [["Bi", "2e", 0.2268, 0.25, 0.2398], ["In", "2e", 0.2086, 0.25, 0.9373], ["In", "2e", 0.4576, 0.25, 0.6641], ["In", "2e", 0.8454, 0.25, 0.3108], ["Te", "2e", 0.0066, 0.25, 0.7225], ["Te", "2e", 0.2067, 0.25, 0.5665], ["Te", "2e", 0.4352, 0.25, 0.1875], ["Te", "2e", 0.6366, 0.25, 0.5903], ["Te", "2e", 0.6503, 0.25, 0.1016], ["Te", "2e", 0.8723, 0.25, 0.961]], "relaxed_in": "r²SCAN+rVV10", "starting_structure": "a calculated one from the Alexandria database"}, "values": {"host_band_gap_eV": 0.24, "stable_charges": [0], "further_charges_may_be_stable": true, "transition_levels": []}, "ground_state": {"method": "r²SCAN+rVV10", "program": "our DFT code", "energy_above_hull_meV_per_atom": 69, "magnetic_order": "none"}, "notes_on_the_results": {"notes": ["Charges from +2 to 0 were calculated, in a supercell of 60 atoms whose images lie 12.5 Å apart. There, at one mean-value k-point, away from Γ, VASP relaxed twelve defect structures with PBEsol, and then, with r²SCAN+rVV10, the best at each charge that the defect held. A relaxation stops, often at its first step in the second functional, once it is predicted to gain under 4 meV more in the first or 8 meV in the second, and that gain is counted. One that runs out of steps may have up to 50 meV left. The size correction (after Kumagai and Oba) uses a static permittivity of 19 to 107 by axis, from our DFT code's perturbation theory with r²SCAN. That functional gives this crystal a direct gap of only 0.51 eV, so the permittivity is a rough one, from a coarse k-mesh that avoids the points of high symmetry. Of three sites it is on the one that is lowest at a charge of +2, by 0.19 and 0.20 eV in PBEsol. Its other charges were started only there, and on another site its levels may differ.", "VASP then ran HSE06 on one of the defect's structures and on the perfect cell, with the atoms held. Those are the states that were stable in r²SCAN or might become so, and the hybrid hasn't tested any other charge. The valence-band top is the perfect cell's highest level, moved by r²SCAN's step from its k-point to the true top, and the gap of 0.2 eV is HSE06's by our DFT code. Spin–orbit coupling is left out, and may narrow that gap by up to about 1 eV.", "The defect is neutral at every Fermi level, with no level found in the gap. No positive state was found to be stable in the gap. No negative state was found to be stable in the gap.", "Counting from the valence-band top, the study from r²SCAN+rVV10's energies, in the same gap, has no level in the gap.", "At a charge of 0, it has 5 Te at 2.92 to 3.15 Å, where In had 5 Te at 2.82 to 2.99 Å, and lies 0.5 Å off the site.", "No run was made at a negative charge, since the search stops where PBEsol shows no level of the defect's own for more electrons, so such a state isn't ruled out.", "The remaining notes are on the crystal's structure and ground state.", "Spin–orbit coupling takes the ground state's density of states at the Fermi level from 0.00 to 0.02 per eV per atom."]}, "run_times": {"this_property": ["Our DFT code, r²SCAN single point (20 atoms, 18 k-points): 22 s on 4 vCPUs (AMD EPYC).", "Our DFT code, r²SCAN single point (20 atoms, 70 k-points): 16 s on 16 vCPUs (AMD EPYC).", "Our DFT code, r²SCAN single point with band energies, 4 runs (20 atoms, 40 k-points): from 16 s (bands at 15 k-points) to 37 s (bands at 83 k-points) on 16 vCPUs (AMD EPYC), summing to 91 s.", "Our DFT code, HSE06 single point with band energies, 5 runs (20 atoms, 18 k-points): from 5.8 min (bands at 10 k-points) to 11 min (bands at 6 k-points) on 32 vCPUs, summing to 41 min.", "Our DFT code, r²SCAN single point with band energies (20 atoms, 48 k-points, bands at 4 k-points): 16 s on 16 vCPUs (AMD EPYC).", "Our DFT code, r²SCAN DFPT permittivity and Born charges with their ground state (20 atoms, 15 k-points): 6.9 min on 16 vCPUs (AMD EPYC).", "Our DFT code, r²SCAN DFPT Γ-point phonons with their ground state (20 atoms, 15 k-points): 40 min on 16 vCPUs (AMD EPYC).", "pydefect, finite-size charge corrections, 7 runs: 3 to 4 s each on 4 vCPUs (AMD EPYC), summing to 23 s.", "Its runs, timed or not, include those on the perfect crystal, and the semilocal search for the defect's structures."]}}